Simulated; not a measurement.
{"material": "amorphous Hf₆₀Si₃₅Mg₅ oxide", "family": "amorphous high-κ oxides", "design": {"base": "Hf", "second": "Si", "second_percent": 35, "third": "Mg", "third_percent": 5, "fourth": null, "fourth_percent": 0, "nitrogen": 0}, "nominal_atomic_percent": {"Hf": 20.34, "Mg": 1.69, "O": 66.1, "Si": 11.86}, "method": "One cell of this glass, which learned potentials quenched from the melt and DFT then relaxed. One cell's values scatter about the glass's. Springs kept the hot anions from pairing. So fast a quench leaves more disorder than a real glass has, and the composition may really crystallise or unmix. VASP then calculated the cells in r²SCAN+rVV10 at one k-point, without spin. A cell counts as relaxed if no force is over 0.15 eV/Å. A learned potential proposes how the ions follow a strain or a field, and directions in which it slides are pinned. That can leave one cell's modulus a fifth too high. The moduli are Voigt's averages, an upper bound. Neighbours are counted within 1.32 times the cation's usual distance to its three nearest anions, and their means are over the cations. The mean bond length averages each kind of bond's median. The formation energy is from the elements' crystals and molecules, whose runs had their own cutoff and k-meshes, with no correction. The electrons' responses are plain r²SCAN's. The spectrum is of independent electrons on a finer mesh, with the empty bands raised by HSE06's shift. Tauc's line is fitted where α is 30,000 to 200,000 per cm, and no gap is given where it ends well below the cells' lowest transitions. The index is at 633 nm, from ε∞ in a finite field, with that spectrum's dispersion.", "check_against_measurements": {"summary": "Against measurements on dense films and bulk glasses of oxides and oxynitrides, this method's mean error, and its root-mean-square error in a change, were: density 1% low and 5% (45 cases); Young's modulus 18% low and 21% (29 cases); index 1% high and 3% (34 cases); dielectric constant κ 3% low and 37% (76 cases); Tauc gap 13% low and 23% (31 cases, and 1 with no value). Over amorphous materials of all sorts, they were 1% high and 2% for 50 bond lengths, and 1% high and 13% for 53 coordination numbers. No formation energy or thermal conductivity was compared.", "properties": {"density": {"bar": "met", "least_change_taken_as_resolved": "12%"}, "Young's modulus": {"bar": "missed, with an error in a change of 21% (23% among films), against a bar of 11% and 64% for predicting no change", "least_change_taken_as_resolved": "26%"}, "refractive index": {"bar": "missed, with an error in a change of 4.1% among films, against a bar of 3.5% and 19% for predicting no change", "least_change_taken_as_resolved": "7%"}, "dielectric constant κ": {"bar": "missed, with an error in a change of 37% (45% among films), against a bar of 15% and 90% for predicting no change", "least_change_taken_as_resolved": "57%"}, "Tauc gap": {"bar": "missed, with an error in a change of 23%, against a bar of 9% and 39% for predicting no change", "least_change_taken_as_resolved": "26%"}, "mean bond length": {"bar": "missed, with an error in a change of 2.7% among films, against a bar of 2% and 22% for predicting no change", "least_change_taken_as_resolved": "4%"}, "mean coordination number": {"bar": "missed, with an error in a change of 13% (15% among films), against a bar of 10% and 69% for predicting no change", "least_change_taken_as_resolved": "17%"}}}, "atoms_in_the_cell": {"Hf": 21, "Mg": 1, "O": 67, "Si": 12}, "density_g_per_cm3": 6.598, "youngs_modulus_gpa": 98.319, "mean_coordination": 5.235, "mean_bond_length_angstrom": 1.962, "formation_energy_ev_per_atom": -3.394, "bulk_modulus_gpa": 67.727, "shear_modulus_gpa": 39.076, "failures": [], "structure_from_the_learned_potential": {"cubic_cell_side_angstrom": 10.962, "positions_angstrom": {"Hf": [[8.93, 0.462, 8.515], [6.218, 0.317, 10.277], [1.612, 7.028, 9.672], [1.331, 9.942, 8.429], [10.164, 9.762, 6.022], [0.103, 5.967, 3.578], [2.26, 2.56, 4.462], [7.163, 8.949, 7.059], [7.811, 6.215, 4.331], [7.324, 3.056, 0.61], [4.993, 4.123, 2.875], [9.8, 6.757, 8.244], [5.332, 8.392, 1.954], [10.576, 3.166, 7.374], [5.179, 0.069, 4.782], [3.349, 2.354, 0.782], [10.064, 3.163, 3.07], [6.936, 2.225, 6.954], [6.322, 5.898, 7.631], [4.578, 8.501, 9.69], [4.385, 5.376, 10.741]], "Mg": [[7.153, 6.078, 10.582]], "O": [[10.345, 0.283, 1.666], [2.368, 6.38, 0.527], [3.45, 3.746, 9.884], [10.749, 10.958, 7.479], [3.068, 4.359, 7.203], [6.319, 1.949, 5.0], [5.587, 9.632, 0.372], [7.943, 6.723, 8.845], [8.667, 9.346, 1.383], [5.422, 7.215, 0.176], [4.605, 10.639, 9.171], [4.829, 6.048, 6.37], [7.355, 10.094, 8.901], [7.224, 1.701, 8.974], [6.587, 2.749, 2.561], [8.353, 10.609, 6.579], [9.228, 4.801, 4.087], [7.074, 7.675, 2.685], [10.21, 2.119, 9.289], [3.393, 1.032, 4.992], [10.859, 6.714, 5.433], [5.404, 2.011, 0.121], [0.138, 8.333, 9.097], [1.037, 8.74, 6.498], [8.916, 2.116, 6.998], [0.928, 2.773, 5.98], [5.969, 9.395, 5.566], [6.144, 4.711, 1.041], [1.452, 7.219, 2.866], [0.92, 4.172, 3.65], [7.815, 0.741, 0.583], [1.347, 2.509, 0.326], [6.649, 0.193, 3.336], [3.241, 0.365, 1.033], [5.686, 8.022, 8.158], [2.565, 8.84, 9.637], [2.906, 10.454, 7.29], [10.441, 5.103, 1.71], [9.067, 2.843, 1.464], [4.308, 9.88, 3.11], [3.602, 6.635, 9.284], [8.706, 6.835, 0.732], [9.235, 8.299, 7.008], [8.51, 4.569, 10.689], [10.693, 5.98, 10.125], [3.667, 1.952, 8.1], [4.153, 6.792, 2.526], [5.859, 5.103, 9.412], [6.256, 5.234, 3.922], [6.741, 4.093, 6.949], [1.123, 6.408, 7.776], [1.615, 10.259, 2.846], [9.714, 10.583, 10.176], [3.678, 4.337, 1.361], [8.764, 1.92, 3.962], [9.844, 4.943, 7.456], [5.426, 0.633, 6.901], [7.382, 6.94, 6.103], [2.444, 6.432, 5.541], [1.451, 0.575, 9.573], [10.363, 10.283, 4.149], [3.659, 2.433, 2.782], [9.408, 7.355, 3.235], [3.107, 8.702, 1.341], [3.652, 4.238, 4.658], [0.621, 1.652, 3.41], [1.334, 3.101, 8.696]], "Si": [[7.219, 1.666, 3.642], [3.024, 10.191, 2.099], [4.087, 0.424, 7.799], [0.775, 1.99, 9.885], [2.942, 3.336, 8.411], [0.23, 0.109, 3.029], [9.156, 10.75, 0.699], [2.693, 7.17, 1.899], [9.695, 5.488, 0.353], [1.193, 7.113, 6.304], [3.538, 5.281, 5.929], [8.559, 7.886, 1.974]]}}, "structure_relaxed_by_dft": {"cubic_cell_side_angstrom": 10.925, "positions_angstrom": {"Hf": [[8.886, 0.483, 8.495], [6.175, 0.312, 10.261], [1.601, 6.991, 9.642], [1.293, 9.918, 8.42], [10.098, 9.775, 5.993], [0.131, 5.933, 3.587], [2.267, 2.543, 4.447], [7.131, 8.923, 7.062], [7.824, 6.185, 4.339], [7.298, 3.051, 0.565], [5.001, 4.089, 2.88], [9.754, 6.764, 8.208], [5.331, 8.351, 1.97], [10.532, 3.168, 7.352], [5.165, 0.044, 4.755], [3.339, 2.345, 0.78], [10.062, 3.147, 3.026], [6.89, 2.211, 6.924], [6.276, 5.888, 7.606], [4.537, 8.476, 9.685], [4.375, 5.35, 10.728]], "Mg": [[7.127, 6.079, 10.546]], "O": [[10.331, 0.304, 1.632], [2.367, 6.336, 0.534], [3.438, 3.728, 9.855], [10.699, 0.031, 7.454], [3.068, 4.367, 7.183], [6.309, 1.918, 4.961], [5.574, 9.593, 0.388], [7.896, 6.737, 8.811], [8.665, 9.312, 1.381], [5.411, 7.188, 0.195], [4.576, 10.599, 9.146], [4.795, 6.09, 6.329], [7.326, 10.072, 8.898], [7.178, 1.718, 8.959], [6.571, 2.713, 2.527], [8.286, 10.612, 6.563], [9.236, 4.758, 4.078], [7.071, 7.641, 2.7], [10.153, 2.131, 9.279], [3.385, 1.013, 5.003], [10.779, 6.692, 5.433], [5.368, 2.018, 0.119], [0.114, 8.297, 9.069], [1.001, 8.732, 6.475], [8.872, 2.133, 6.978], [0.934, 2.782, 5.963], [5.959, 9.334, 5.529], [6.128, 4.702, 1.044], [1.442, 7.218, 2.856], [0.966, 4.148, 3.615], [7.806, 0.732, 0.55], [1.319, 2.526, 0.357], [6.644, 0.153, 3.299], [3.227, 0.353, 1.004], [5.646, 8.008, 8.149], [2.528, 8.81, 9.617], [2.874, 10.399, 7.275], [10.416, 5.075, 1.711], [9.028, 2.838, 1.436], [4.287, 9.844, 3.098], [3.591, 6.61, 9.265], [8.685, 6.806, 0.738], [9.187, 8.319, 6.992], [8.479, 4.563, 10.623], [10.663, 5.96, 10.087], [3.651, 1.949, 8.052], [4.15, 6.746, 2.54], [5.845, 5.081, 9.389], [6.284, 5.194, 3.914], [6.66, 4.078, 6.91], [1.123, 6.399, 7.744], [1.605, 10.19, 2.813], [9.719, 10.531, 10.117], [3.667, 4.307, 1.38], [8.76, 1.899, 3.92], [9.795, 4.939, 7.433], [5.409, 0.6, 6.876], [7.374, 6.908, 6.108], [2.393, 6.399, 5.481], [1.456, 0.607, 9.547], [10.306, 10.232, 4.103], [3.667, 2.392, 2.783], [9.412, 7.316, 3.232], [3.125, 8.653, 1.318], [3.664, 4.217, 4.649], [0.644, 1.625, 3.407], [1.318, 3.108, 8.672]], "Si": [[7.214, 1.632, 3.601], [3.017, 10.142, 2.075], [4.057, 0.413, 7.764], [0.755, 2.008, 9.875], [2.927, 3.33, 8.378], [0.233, 0.097, 3.003], [9.145, 10.706, 0.674], [2.693, 7.131, 1.901], [9.667, 5.461, 0.35], [1.168, 7.107, 6.275], [3.522, 5.282, 5.896], [8.552, 7.856, 1.983]]}}, "run_times": ["melt and quench on the learned potential PET-MAD-S 1.6 (with VASP's single points, to correct its pressure), 6 runs (100 to 103 atoms): 5,166 to 7,482 s each on 4 vCPUs (AMD EPYC).", "r²SCAN+rVV10 relaxation in VASP, 6 runs (100 to 103 atoms): 341 to 962 s each on 16 vCPUs (AMD EPYC, Intel Xeon).", "r²SCAN response to a field in VASP, 4 runs (100 to 103 atoms): 939 to 3,522 s each on 16 vCPUs (AMD EPYC, Intel Xeon).", "r²SCAN+rVV10 force constants in VASP, 4 runs (100 to 103 atoms): 435 to 1,036 s each on 16 vCPUs (AMD EPYC, Intel Xeon).", "r²SCAN+rVV10 elastic constants in VASP, 6 runs (100 to 103 atoms): 742 to 2,308 s each on 16 vCPUs (AMD EPYC, Intel Xeon).", "HSE06 levels in VASP, 4 runs (100 to 103 atoms): 168 to 272 s each on 16 vCPUs (AMD EPYC).", "r²SCAN optical spectrum in VASP, 4 runs (100 to 103 atoms): 667 to 749 s each on 16 vCPUs (AMD EPYC, Intel Xeon)."]}